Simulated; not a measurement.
{"formula": "La2Fe3", "space_group": "P-3m1", "property": "Bader charges", "method": {"name": "r²SCAN+rVV10, with Bader's analysis of the density", "program": "our DFT code", "known_error": "In our tests on over 100 crystals, our DFT code's and VASP's mean charges of an element differed by 0.01 e in the median, and by about 0.3 e at most, in perchlorates, where our DFT code's match a calculation with all the electrons."}, "notes": ["Sites are numbered by element in the order of the structure's list, and are given only where an element's atoms differ by 0.05 e or more.", "A Bader charge is not an oxidation state: in a salt it's usually smaller, and in an alloy it also counts how the atoms share the space.", "Our own script averages the atoms' charges, and gives any maximum of the density on a bond between two like atoms of a non-metal or metalloid to those atoms.", "Electrons between the atoms, as in an electride, count as an atom's unless the density has a maximum there.", "The remaining notes are on the crystal's structure and ground state.", "r²SCAN puts the magnetic metals Cr, Fe and Co too low in energy beside many of their compounds, so one that has been made can seem unstable, most of all where that element is among its competing phases.", "r²SCAN+rVV10 can give a metal moments that are too large, or that the real one lacks, and can choose the wrong order."], "caution": "The crystal's structure or ground state is in some doubt; see the notes after the results.", "values": {"mean_charges_e": {"La": 0.77, "Fe": -0.51}, "charges_of_unlike_sites_e": {"Fe1": -0.37, "Fe2": -0.58}, "mean_basin_volumes_Å3": {"La": 31.5, "Fe": 17.0}}, "structure": {"cell": {"a": 4.118, "c": 7.768}, "sites": [["La", "2d", "1/3", "2/3", 0.3106], ["Fe", "1a", 0, 0, 0], ["Fe", "2d", "1/3", "2/3", 0.9362]], "relaxed_in": "r²SCAN+rVV10", "starting_structure": "a calculated one from the Alexandria database"}, "ground_state": {"method": "r²SCAN+rVV10", "program": "our DFT code", "energy_above_hull_meV_per_atom": 162, "magnetic_order": "antiferromagnetic"}, "notes_on_the_results": {"notes": ["The remaining notes are on the crystal's structure and ground state.", "The crystal's strongest bonds, judged by their lengths, formed layers before its relaxation, and now form a three-dimensional network."]}, "run_times": {"this_property": ["Our DFT code, r²SCAN+rVV10 single point with Bader charges (10 atoms, 441 k-points, spin-polarised): 27 s on 16 vCPUs (AMD EPYC)."]}}